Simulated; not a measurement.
{"formula": "Ca3PdSb3", "space_group": "C2/m", "property": "band gap", "method": {"name": "HSE06, without phonons or spin–orbit coupling, but for the values that name the coupling", "program": "dft", "known_error": "In our tests HSE06 closed several narrow gaps, of up to 0.3 eV, and an optical one of 0.75 eV. A zero can also be false where the real crystal has a lower symmetry."}, "structure": {"cell": {"a": 11.522, "b": 4.537, "c": 14.843, "beta": 106.55}, "sites": [["Ca", "4i", 0.0438, 0, 0.3898], ["Ca", "4i", 0.0707, 0, 0.9148], ["Ca", "4i", 0.2569, 0, 0.2309], ["Pd", "4i", 0.2609, 0, 0.602], ["Sb", "4i", 0.3421, 0, 0.9204], ["Sb", "4i", 0.3629, 0, 0.4498], ["Sb", "4i", 0.4531, 0, 0.759]], "relaxed_in": "r²SCAN+rVV10", "starting_structure": "a calculated one from the Alexandria database"}, "values": {"band_gap_eV": 0.0, "band_gap_with_spin_orbit_eV": 0.0}, "ground_state": {"method": "r²SCAN+rVV10", "program": "dft", "energy_above_hull_meV_per_atom": 66, "band_gap_eV": 0.0, "band_gap_with_spin_orbit_eV": 0.0, "magnetic_order": "none"}, "notes_on_the_results": {"notes": ["When HSE06 is made self-consistent with spin–orbit coupling, there is still no gap."]}, "run_times": {"this_property": ["HSE06 single point with band energies (14 atoms, 54 k-points, bands at 9 k-points): 33 s on 32 vCPUs (Intel Xeon).", "r²SCAN+SOC single point with band energies (14 atoms, 108 k-points, with a search for the band edges over many further k-points): 63 s on 16 vCPUs (AMD EPYC).", "HSE06+SOC single point with band energies (14 atoms, 54 k-points, bands at 3 k-points): 7.0 min on 16 vCPUs (AMD EPYC).", "r²SCAN single point (14 atoms, 30 k-points): 28 s on 4 vCPUs (Intel Xeon).", "r²SCAN single point (14 atoms, 288 k-points): 14 s on 16 vCPUs (AMD EPYC).", "r²SCAN single point with band energies (14 atoms, 144 k-points, bands at 232 k-points): 29 s on 16 vCPUs (AMD EPYC).", "Together these used 2.7 vCPU-hours."]}}